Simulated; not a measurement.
{"formula": "C14H12F2MgO6", "space_group": "P2_1/c", "property": "band gap under pressure", "method": {"name": "r²SCAN+rVV10, from cells of slightly less and more volume with the shape and atoms relaxed, at 0 K", "program": "dft", "known_error": "In our tests of r²SCAN on nine mostly stiff crystals without moments, the gap's dE/d ln V was on average 1.0 eV from the measured one and its dE/dP 7 meV per GPa, though a soft crystal's error per GPa can be many times that."}, "notes": ["Its molecules, chains or layers are only weakly bound to one another, so the modulus, and any slope per GPa, is rough.", "The remaining notes are on the crystal's structure and ground state.", "The gap in r²SCAN+rVV10 is typically 20 to 30% too narrow, by our tests."], "caution": "Some of these results are doubtful; see the notes after them.", "structure": {"cell": {"a": 14.773, "b": 6.618, "c": 7.112, "beta": 100.89}, "sites": [["Mg", "2a", 0, 0, 0], ["H", "4e", 0.0306, 0.143, 0.4038], ["H", "4e", 0.0747, 0.1289, 0.621], ["H", "4e", 0.2085, 0.1208, 0.9164], ["H", "4e", 0.2522, 0.0162, 0.3881], ["H", "4e", 0.3735, 0.1666, 0.08], ["H", "4e", 0.4163, -0.0293, 0.561], ["C", "4e", 0.1254, 0.7298, 0.287], ["C", "4e", 0.2217, 0.7005, 0.3893], ["C", "4e", 0.2549, 0.5073, 0.4438], ["C", "4e", 0.2794, 0.6322, 0.9308], ["C", "4e", 0.3455, 0.4807, 0.5353], ["C", "4e", 0.3699, 0.6559, 0.0251], ["C", "4e", 0.4008, 0.6506, 0.5738], ["O", "4e", 0.0649, 0.2207, 0.5116], ["O", "4e", 0.0687, 0.5816, 0.2813], ["O", "4e", 0.103, 0.6035, 0.7092], ["F", "4e", 0.4887, 0.6265, 0.6662]], "relaxed_in": "r²SCAN+rVV10", "starting_structure": "a measured one from the Crystallography Open Database"}, "values": {"gap_slope_with_pressure_meV_per_GPa": 20.9, "gap_slope_with_log_volume_eV": -0.32, "least_direct_gap_slope_with_log_volume_eV": -0.57, "hydrostatic_bulk_modulus_GPa": 15.4}, "ground_state": {"method": "r²SCAN+rVV10", "program": "dft", "energy_above_hull_meV_per_atom": 216, "band_gap_eV": 4.04, "magnetic_order": "none"}, "notes_on_the_results": {"notes": ["With 2% less and more volume (steps of 0.02 in ln V), and the shape and atoms relaxed, the pressure changes by +0.32 and −0.29 GPa, which is a bulk modulus of 15.4 GPa. Each 1% of volume changes a by 0.61%, b by 0.40% and c by 0.15%, and the angles too.", "The r²SCAN+rVV10 gap changes by +6 meV when squeezed and by −7 meV when stretched, so dE/d ln V is −0.32 eV and dE/dP is 20.9 meV per GPa.", "The least direct gap changes by +15 meV when squeezed and by −8 meV when stretched, so its dE/d ln V is −0.57 eV and its dE/dP is 37.4 meV per GPa. The two sides differ, so that slope is rough.", "A slope of under 1 eV in the volume is within the method's error, so even its sign is unsure."]}, "run_times": {"this_property": ["r²SCAN+rVV10 relaxation in a fixed cell, 9 runs (70 atoms, 60 k-points): from 39 s (5 steps) to 79 s (7 steps) on 16 vCPUs, summing to 9.2 min.", "r²SCAN+rVV10 single point with band energies, 3 runs (70 atoms, 18 k-points, bands at 29 k-points): 15 to 21 s each on 16 vCPUs (AMD EPYC), summing to 56 s.", "Together these used 2.7 vCPU-hours."]}}